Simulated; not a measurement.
{"formula": "HfIrAl", "space_group": "Cmcm", "property": "Bader charges", "method": {"name": "r²SCAN, with Bader's analysis of the density", "program": "our DFT code", "known_error": "In our tests on over 100 crystals, our DFT code's and VASP's mean charges of an element differed by 0.01 e in the median, and by about 0.3 e at most, in perchlorates, where our DFT code's match a calculation with all the electrons."}, "notes": ["A Bader charge is not an oxidation state: in a salt it's usually smaller, and in an alloy it also counts how the atoms share the space.", "Our own script averages the atoms' charges, and gives any maximum of the density on a bond between two like atoms of a non-metal or metalloid to those atoms.", "Electrons between the atoms, as in an electride, count as an atom's unless the density has a maximum there.", "The values leave out spin–orbit coupling."], "caution": "The crystal's structure or ground state is in some doubt; see the notes after the results.", "structure": {"cell": {"a": 4.173, "b": 9.372, "c": 5.214}, "sites": [["Hf", "4c", 0, 0.2899, 0.25], ["Ir", "4c", 0, 0.5957, 0.25], ["Al", "4a", 0, 0, 0]], "relaxed_in": "r²SCAN", "starting_structure": "a calculated one from the Alexandria database"}, "values": {"mean_charges_e": {"Hf": 1.76, "Ir": -3.34, "Al": 1.58}, "mean_basin_volumes_Å3": {"Hf": 13.4, "Ir": 29.5, "Al": 8.1}}, "ground_state": {"method": "r²SCAN", "program": "our DFT code", "energy_above_hull_meV_per_atom": 15, "magnetic_order": "none"}, "notes_on_the_results": {"notes": ["The remaining notes are on the crystal's structure and ground state.", "The crystal lies 15 meV per atom above another structure of this formula, one from OQMD in space group Pnma."]}, "run_times": {"this_property": ["Our DFT code, r²SCAN single point with Bader charges (6 atoms, 960 k-points): 28 s on 4 vCPUs (AMD EPYC)."]}}